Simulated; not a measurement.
{"formula": "AlTi7N8", "space_group": "Fm-3m", "property": "core-level shift in X-ray photoemission", "of": {"line": "N 1s", "reference": "TiN, in space group 225"}, "method": {"name": "r²SCAN without spin–orbit coupling, with a core electron lifted to the Fermi level on one atom in a supercell of 64 atoms, and the valence electrons relaxed (ΔSCF). Our own script subtracts the reference crystal's result", "program": "VASP 6.6.1", "known_error": "In our tests on 43 lines of metals it missed the measured shifts by 0.3 eV on average, and Pd's and Pt's in intermetallics were about 0.6 too high."}, "notes": ["The sites of N are numbered as the structure lists them, and a value without a site is the mean over its atoms.", "A positive shift is a higher binding energy than the reference's. The initial-state part is from the level's depth in the ground state, and the screening part is positive where the hole is screened less well than in the reference. Satellites, vibrations and surfaces are left out.", "The level's depth is from the crystal's own cell, and the screening part from two runs of the supercell with the same settings, with the hole and without. There the hole's atom is a species of its own, and the others may have softer PAW files.", "The reference was calculated at its measured structure."], "structure": {"cell": {"a": 8.427}, "sites": [["Al", "4a", 0, 0, 0], ["Ti", "4b", 0.5, 0.5, 0.5], ["Ti", "24d", 0, 0.25, 0.25], ["N", "8c", 0.25, 0.25, 0.25], ["N", "24e", 0.2422, 0, 0]], "relaxed_in": "r²SCAN", "starting_structure": "an ordered model of a disordered alloy, made by putting other elements into a structure from the Materials Project or the Crystallography Open Database and relaxing it with the learned potential PET-OMat"}, "values": {"binding_energy_from_the_fermi_level_eV": 397.15, "binding_energy_shift_eV": -0.02, "initial_state_part_eV": -0.12, "screening_part_eV": 0.1, "binding_energy_from_the_fermi_level_by_site_eV": {"N1": 397.2, "N2": 397.13}, "binding_energy_shift_by_site_eV": {"N1": 0.03, "N2": -0.04}, "initial_state_part_by_site_eV": {"N1": 0.0, "N2": -0.16}, "screening_part_by_site_eV": {"N1": 0.02, "N2": 0.12}, "counted_from": "the Fermi level", "reference_counted_from": "the Fermi level"}, "ground_state": {"method": "r²SCAN", "program": "our DFT code", "energy_above_hull_meV_per_atom": 72, "magnetic_order": "none"}, "run_times": {"this_property": ["VASP, r²SCAN ground state with its core levels, 2 runs: 46 s (2 atoms, 22×22×22 k-mesh) and 2.5 min (16 atoms, 9×9×9 k-mesh) on 16 vCPUs (AMD EPYC).", "VASP, r²SCAN ΔSCF core-level binding energy from a ground state and a core-hole run, 3 runs: from 6.1 min (54 atoms, 4×4×4 k-mesh) to 13 min (64 atoms, 54 k-points) on 16 vCPUs (AMD EPYC), summing to 26 min.", "Together these used 7.8 vCPU-hours.", "Its runs, timed or not, include those on its reference."]}}